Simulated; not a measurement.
{"formula": "C16H10Se4", "space_group": "P2_1/c", "property": "Bader charges", "method": {"name": "r²SCAN+rVV10, with Bader's analysis of the density", "program": "our DFT code", "known_error": "In our tests on over 100 crystals, our DFT code's and VASP's mean charges of an element differed by 0.01 e in the median, and by about 0.3 e at most, in perchlorates, where our DFT code's match a calculation with all the electrons."}, "notes": ["Sites are numbered by element in the order of the structure's list, and are given only where an element's atoms differ by 0.05 e or more.", "A Bader charge is not an oxidation state: in a salt it's usually smaller, and in an alloy it also counts how the atoms share the space.", "Our own script averages the atoms' charges, and gives any maximum of the density on a bond between two like atoms of a non-metal or metalloid to those atoms."], "caution": "The crystal's structure or ground state is in some doubt; see the notes after the results.", "values": {"mean_charges_e": {"C": -0.07, "H": 0.06, "Se": 0.16}, "charges_of_unlike_sites_e": {"C1": -0.03, "C2": -0.04, "C3": -0.04, "C4": -0.03, "C5": 0.0, "C6": -0.05, "C7": -0.21, "C8": -0.19}, "mean_basin_volumes_Å3": {"C": 10.7, "H": 6.4, "Se": 30.6}}, "structure": {"cell": {"a": 9.599, "b": 12.983, "c": 5.731, "beta": 92.1}, "sites": [["C", "4e", 0.0242, 0.1193, 0.4322], ["C", "4e", 0.0818, 0.1589, 0.6393], ["C", "4e", 0.1081, 0.0695, 0.2763], ["C", "4e", 0.2241, 0.1492, 0.6895], ["C", "4e", 0.251, 0.0571, 0.3265], ["C", "4e", 0.3083, 0.098, 0.5351], ["C", "4e", 0.3373, 0.4994, 0.6646], ["C", "4e", 0.4617, 0.0294, 0.0819], ["H", "4e", 0.0166, 0.1974, 0.7623], ["H", "4e", 0.0636, 0.04, 0.1132], ["H", "4e", 0.0868, 0.6263, 0.1085], ["H", "4e", 0.2692, 0.1806, 0.8505], ["H", "4e", 0.4182, 0.0873, 0.5794], ["Se", "4e", 0.2646, 0.6304, 0.5684], ["Se", "4e", 0.45, 0.6562, 0.3149]], "relaxed_in": "r²SCAN+rVV10", "starting_structure": "a measured one from the Crystallography Open Database"}, "ground_state": {"method": "r²SCAN+rVV10", "program": "our DFT code", "energy_above_hull_meV_per_atom": 230, "magnetic_order": "none"}, "notes_on_the_results": {"notes": ["The remaining notes are on the crystal's structure and ground state.", "Its volume ends 6% smaller than in the measured structure from which it began. The calculation leaves out thermal and zero-point expansion.", "In our tests on crystals of molecules, so narrow a gap in r²SCAN+rVV10 was typically 25 to 40% narrower than HSE06's, which may itself be too narrow."]}, "run_times": {"this_property": ["Our DFT code, r²SCAN+rVV10 single point with Bader charges (60 atoms, 60 k-points): 35 s on 16 vCPUs (Intel Xeon)."]}}